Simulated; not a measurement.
{"formula": "PdSbS", "space_group": "P2_13", "property": "phonon-limited electrical resistivity", "method": {"name": "Harmonic phonons and their coupling to the electrons by linear response in PBEsol, with spin–orbit coupling, and then the Boltzmann equation, whose result our own script scales to the converged plasma energy", "program": "dft", "known_error": "In our tests on 16 heavy metals it gave 0.6 to 1.3 times the measured resistivities, and typically 0.85 times."}, "notes": ["The mesh of phonons stands for a supercell 12 Å wide. The electrons' smearing of 0.4 eV, with which the phonons were calculated, can hide a weak charge-density wave.", "The wire is a square one, whose walls scatter every electron diffusely.", "In our tests on 19 superconductors, which were without spin–orbit coupling, λ in PBEsol missed the value inferred from experiment by a factor of 1.4 on average.", "It's in PBEsol since the DFT code's linear response in r²SCAN doesn't take spin–orbit coupling."], "caution": "Some of these results are doubtful; see the notes after them.", "structure": {"cell": {"a": 6.244}, "sites": [["Pd", "4a", 0.0083, 0.0083, 0.0083], ["Sb", "4a", 0.3812, 0.3812, 0.3812], ["S", "4a", 0.6114, 0.6114, 0.6114]], "relaxed_in": "r²SCAN", "starting_structure": "a calculated one from the Materials Project"}, "values": {"resistivity_300K_microohm_cm": 53, "resistivity_rise_300K_percent_per_K": 0.37, "resistivity_77K_microohm_cm": 7.8, "resistivity_of_8nm_wire_along_best_of_three_axes_300K_microohm_cm": 110, "current_weighted_mean_free_path_300K_nm": 8.7, "drude_lifetime_300K_fs": 13, "electronic_thermal_conductivity_by_wiedemann_franz_300K_W_per_m_K": 14, "plasma_energy_eV": 2.6, "root_mean_square_fermi_speed_1e6_m_per_s": 0.32, "states_of_both_spins_at_fermi_level_per_eV_per_atom": 0.5, "electron_phonon_coupling_lambda": 0.4, "transport_electron_phonon_coupling": 0.39, "phonon_energy_below_which_half_of_the_transport_coupling_lies_meV": 17}, "ground_state": {"method": "r²SCAN", "program": "dft", "energy_above_hull_meV_per_atom": 0, "magnetic_order": "none"}, "notes_on_the_results": {"notes": ["The values aren't for the structure given, but for the one to which it relaxes again in PBEsol without spin–orbit coupling, where its volume is 3.9% smaller.", "In μΩ cm, the resistivity is 1207 times the transport coupling, λ_tr, over the square of the plasma energy in eV, times 0.94 for how fully 300 K excites the phonons, and times 0.84 for the rest: the current favours the states that scatter least, and the bands change within kT of the Fermi level. The rise with temperature and the value at 77 K are by Ziman's formula, which at 77 K lay 10 to 80% above the full Boltzmann equation in our tests.", "The mean free path isn't scaled to the converged plasma energy, and its convergence with the mesh for the Fermi surface wasn't checked. With an eighth of the points on the mesh for the Fermi surface, the resistivity comes out 7% lower, and the wire's differs by under 1%. That is usually mostly the coarser mesh's own error, and no error bar. The density of states on the mesh for the Fermi surface is 4% below the converged one, so λ is probably about as much too low. The phonons' own mesh wasn't refined."]}, "run_times": {"this_property": ["PBEsol single point, 2 runs (12 atoms): 3 s (54 k-points) and 24 s (432 k-points) on 4 vCPUs.", "PBEsol relaxation (12 atoms, 250 k-points, 6 steps): 1.8 min on 4 vCPUs (Intel Xeon).", "PBEsol+SOC DFPT electron–phonon coupling with its ground state, Boltzmann resistivity and Eliashberg equations (12 atoms, 6×6×6 k-mesh, 2×2×2 q-mesh, 14×14×14 fine k- and q-mesh): 11 h on 60 vCPUs (Intel Xeon).", "Together these used 654 vCPU-hours."]}}